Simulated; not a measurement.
{"formula": "YbAgGe", "space_group": "P-62m", "property": "magnetic moments under pressure", "method": {"name": "r²SCAN, from cells of slightly less and more volume with the shape and atoms relaxed, at 0 K", "program": "dft", "known_error": "In our tests of r²SCAN on three strongly magnetic metals, the net moment's fall with pressure was within 12% of the measured one in two of them, but three times too small in YFe₂, and in 29 crystals whose d ln m/d ln V was 1 or more, another meta-GGA found no magnetic order in half, and typically differed by a factor of two in the rest."}, "notes": ["The values leave out spin–orbit coupling.", "The remaining notes are on the crystal's structure and ground state.", "r²SCAN binds trivalent Yb too weakly, by about 0.6 eV for each Yb atom beyond its usual error, and divalent YbCl₂ by 0.4, in our tests against measurement. It also puts Yb's filled 4f levels too high, which narrows the gap of a compound of divalent Yb or closes it."], "caution": "Some of these results are doubtful; see the notes after them.", "structure": {"cell": {"a": 7.108, "c": 4.239}, "sites": [["Yb", "3f", 0.4215, 0, 0], ["Ag", "3g", 0.7535, 0, 0.5], ["Ge", "1a", 0, 0, 0], ["Ge", "2d", "1/3", "2/3", 0.5]], "relaxed_in": "r²SCAN", "starting_structure": "a measured one from the Crystallography Open Database"}, "values": {"log_moment_slope_with_log_volume": -0.9, "hydrostatic_bulk_modulus_GPa": 76.0}, "ground_state": {"method": "r²SCAN", "program": "dft", "energy_above_hull_meV_per_atom": 0, "magnetic_order": "ferromagnetic", "kind_of_order_is_decided_in_this_method": false}, "notes_on_the_results": {"notes": ["With 2% less and more volume (steps of 0.02 in ln V), and the shape and atoms relaxed, in the same magnetic order, the pressure changes by +1.59 and −1.45 GPa, which is a bulk modulus of 76.0 GPa. Each 1% of volume changes a by 0.36% and c by 0.28%.", "The integral of the spin density's size, which is 0.14 μB per atom, changes by +1.78% when squeezed and by −1.83% when stretched, so d ln m/d ln V is −0.90. The net moment changes by +0.007 and −0.008 μB per formula unit.", "Its elastic constants didn't settle whether the structure is mechanically stable, and these results are for it with its symmetry kept.", "The remaining notes are on the crystal's structure and ground state.", "The magnetic order is undecided, since the lowest states are too close to rank with confidence. DFT often gives a metal weak moments that the real one lacks, so this one's may not be real.", "Spin–orbit coupling takes the ground state's density of states at the Fermi level from 1.73 to 2.12 per eV per atom. So large a change may come from a sharp peak, and is then unreliable.", "Spin–orbit coupling takes the ground state's largest spin moment from 0.39 to 0.24 μB."]}, "run_times": {"this_property": ["r²SCAN relaxation in a fixed cell, 7 runs (9 atoms, 588 k-points, spin-polarised): from 95 s (1 step) to 3.2 min (3 steps) on 16 vCPUs (AMD EPYC), summing to 17 min."]}}